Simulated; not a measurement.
{"formula": "ZrNiSi", "space_group": "P2_1/m", "property": "band gap", "method": {"name": "HSE06, without phonons or spin–orbit coupling", "program": "dft", "known_error": "In our tests HSE06 closed several narrow gaps, of up to 0.3 eV, and an optical one of 0.75 eV. A zero can also be false where the real crystal has a lower symmetry."}, "caution": "The crystal's structure or ground state is in some doubt; see the notes after the results.", "values": {"band_gap_eV": 0.0}, "structure": {"cell": {"a": 6.375, "b": 3.838, "c": 10.909, "beta": 90.16}, "sites": [["Zr", "2e", 0.0101, 0.25, 0.2982], ["Zr", "2e", 0.5124, 0.25, 0.3743], ["Zr", "2e", 0.6589, 0.25, 0.0748], ["Ni", "2e", 0.0061, 0.25, 0.9106], ["Ni", "2e", 0.1447, 0.25, 0.5416], ["Ni", "2e", 0.6516, 0.25, 0.7947], ["Si", "2e", 0.225, 0.25, 0.0907], ["Si", "2e", 0.2782, 0.25, 0.7526], ["Si", "2e", 0.7749, 0.25, 0.5735]], "relaxed_in": "r²SCAN", "starting_structure": "a calculated one from the Alexandria database"}, "ground_state": {"method": "r²SCAN", "program": "dft", "energy_above_hull_meV_per_atom": 16, "band_gap_eV": 0.0, "magnetic_order": "none"}, "notes_on_the_results": {"notes": ["The remaining notes are on the crystal's structure and ground state.", "The crystal lies 16 meV per atom above another structure of this formula, one from the Materials Project in space group Pnma."]}, "run_times": {"this_property": ["HSE06 single point with band energies (18 atoms, 72 k-points, bands at 10 k-points): 58 s on 16 vCPUs (AMD EPYC)."]}}